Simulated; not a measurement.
{"formula": "CaAs2O6", "space_group": "P-31m", "property": "infrared spectrum", "method": {"name": "r²SCAN, from the harmonic vibrations at Γ and the Born charges", "program": "dft", "known_error": "In our tests of r²SCAN on 200 measured infrared and Raman lines of 41 crystals, half of the frequencies were within 1.6% and nine in ten within 7%, soft ones worst, but no intensity was compared with a measurement."}, "notes": ["By symmetry, the optical modes are 2A1g + 4Eg, seen in Raman spectra alone; 3A2u + 4Eu, seen in infrared spectra alone; and A1u + 2A2g, seen in neither.", "The lines are at their harmonic, transverse frequencies. Stability away from Γ wasn't calculated. Only some are described one by one, mostly the strongest. Intensities are areas, averaged over directions and for a mole of the formula as it's written. A relative one has the largest as 100, and is null where symmetry forbids the line. Brackets give the direction of the field that is absorbed. Only the main shares of the kinetic energy are given. A line with no motion named may still stretch bonds.", "The remaining notes are on the crystal's structure and ground state.", "The gap in r²SCAN is typically 20 to 30% too narrow, by our tests."], "values": {"infrared_active_lines": 7, "strongest_line_cm-1": 531, "its_intensity_km_per_mol": 2786, "total_intensity_km_per_mol": 6005, "highest_polar_longitudinal_frequency_cm-1": 786, "lines": [{"frequency_cm-1": 193, "symmetry": "Eu (⊥ c)", "relative_intensity": 11, "raman_active": false, "kinetic_energy": "Ca 85%"}, {"frequency_cm-1": 220, "symmetry": "A2u (∥ c)", "relative_intensity": 10, "raman_active": false, "kinetic_energy": "Ca 64%, O 34%"}, {"frequency_cm-1": 354, "symmetry": "A2u (∥ c)", "relative_intensity": 3, "raman_active": false, "kinetic_energy": "O 72%, Ca 21%"}, {"frequency_cm-1": 358, "symmetry": "Eu (⊥ c)", "relative_intensity": 57, "raman_active": false, "kinetic_energy": "O 76%, As 23%"}, {"frequency_cm-1": 531, "symmetry": "Eu (⊥ c)", "relative_intensity": 100, "raman_active": false, "kinetic_energy": "O 83%, As 16%", "motion": "stretches As–O"}, {"frequency_cm-1": 664, "symmetry": "A2u (∥ c)", "relative_intensity": 34, "raman_active": false, "kinetic_energy": "O 61%, As 39%", "motion": "stretches As–O"}, {"frequency_cm-1": 758, "symmetry": "Eg", "relative_intensity": null, "raman_active": true, "kinetic_energy": "O 98%", "motion": "stretches As–O"}], "all_absorbing_lines_cm-1": [193, 220, 354, 358, 531, 601, 664], "their_relative_intensities": [11, 10, 3, 57, 100, 0, 34]}, "structure": {"cell": {"a": 4.841, "c": 5.097}, "sites": [["Ca", "1a", 0, 0, 0], ["As", "2d", "1/3", "2/3", 0.5], ["O", "6k", 0.3769, 0, 0.2981]], "relaxed_in": "r²SCAN", "starting_structure": "a calculated one from the Materials Project"}, "ground_state": {"method": "r²SCAN", "program": "dft", "energy_above_hull_meV_per_atom": 0, "magnetic_order": "none"}, "notes_on_the_results": {"notes": ["The Born charges, as means over directions and each element's atoms, are 2.64 for Ca, 4.21 for As and −1.84 for O."]}, "run_times": {"this_property": ["r²SCAN DFPT Γ-point phonons, permittivity and Born charges with their ground state (9 atoms, 5×5×5 k-mesh, 6×6×6 k-mesh for the field's response in a reduced basis): 84 s on 16 vCPUs (AMD EPYC)."]}}